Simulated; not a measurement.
{"what": "The passage of one In atom through monolayer 1H-MoS₂ with two S vacancies, one in each face and as close as they can be, at 2% biaxial tension.", "series": ["Metals through monolayer 1H-MoS₂ with two S vacancies, one in each face and as close as they can be, at 2% biaxial tension (the metal changes)", "In through monolayer 1H-MoS₂ with two S vacancies, one in each face and as close as they can be, under biaxial tension (the strain changes)"], "method": "Plane-wave PAW DFT in our DFT code, with a smooth cutoff about 450 eV, Gaussian smearing of 0.01 eV, a dipole correction and a search for lower electronic states at each minimum and top. Structures, and every value that names no other method, are from r²SCAN+rVV10 on Γ alone, at its own lattice constant. The values of HSE06+rVV10, rev-vdW-DF2, RPBE are single points at those structures, and not their own minima or saddles. HSE06's rVV10 has our DFT code's own fitted damping. RPBE has no dispersion. Each value under energies includes the change that r²SCAN+rVV10 gave on a Γ-centred 3×3 k-mesh. The periodic cell is neutral, with one guest, and the sheet free-standing, with no substrate, metal film or field. Energies are static, with no zero-point or thermal terms, and with collinear spin and no spin–orbit coupling.", "search": "The learned potential PET-MAD-S 1.6 proposed the structures: it dropped the atom on up to ten spots of each face (or of one, where they're alike) and put it at 16 random places in the sheet, all within 2.5 Å of the defect's middle, and relaxed 10 ways through, of which 1 had its minima relaxed in DFT. The minima and tops given here were then relaxed in r²SCAN+rVV10, with every atom free and the cell fixed, the tops by a climbing elastic band. The atom was also dropped into the widest channel in r²SCAN+rVV10 itself. The path is the lowest over all those hops, which may be joined through copies by symmetry. Hops that looked far lower than the highest weren't climbed. No path was tried on which the atom stays behind in place of one of the sheet's, so a lower route may exist.", "lab_check": "The barriers are unchecked, as we found no measured one for a metal's passage through a known opening. Against related measurements, mostly on supported sheets or bulk crystals, r²SCAN+rVV10 missed two of our marks. Taking a top under the free atom's energy plus 0.3 eV as passable, it gave 4 of 5 reported outcomes (3 of them inferred with DFT's help), but not the only one that was blocked, Au at bilayer silica. For K on graphene it gave a binding 46% (0.46 eV) stronger, and a height just over 7% lower, than those on graphite, against marks of 25% and 7%. It met our marks on 6 bond lengths in graphene's holes (1.2% off on average; 4 are EXAFS fits of N-doped carbon powders) and on adatoms' sites and magnetism (5 of 6 right, but not Co's site).", "known_errors": "The search can miss a lower path or minimum. A second one, with other random starts and twice the effort, moved 5 of 58 random cases' barriers by over 0.1 eV: one down by 0.4 eV (53%), and four up by 8 to 14%. Another learned potential led DFT to a barrier over 0.1 eV lower in 2 of 27 (by 4 to 5%), and to such a deeper minimum in 1 of 28 (by 7% of its binding). Cells about twice as large moved 10 barriers by 0.05 eV on average (1.5% of their mean, but 45% of the smallest), and their binding energies by up to 7%, though the cases that depend most on the k-mesh weren't among them. In 4 cases VASP, on the same structures, differed by up to 0.02 eV in the barrier (at most 8%) and up to 0.13 eV in the binding energy (29% of that one).", "definitions": "A minimum counts if the guest has pulled none of the sheet's atoms from its place and lies within 3.3 Å of the defect's axis, or else only where no other was found. A landing is the lowest such one that an atom dropped from that side relaxed into, which can lie within the sheet, or at which the proposed paths stopped at over 2.1 Å from the middle on that side, if the way from there has the same top. A barrier is the path's top over that landing, so it leaves out the energy to get away again afterwards. The binding energy is the free atom's and the empty sheet's, less that of the deepest minimum that counts, which needn't lie on the path. A height is over the sheet's middle plane, as that lies about the atom. The solid metal is tetragonal In.", "empty_sheet": {"cell": "Mo27S52", "unstrained_lattice_constant_A": 3.172, "faces_are_alike": true, "widest_straight_channel_radius_to_the_nuclei_A": 1.77, "cell_moment_muB": {"r²SCAN+rVV10": 0.0, "HSE06+rVV10": 0.0, "rev-vdW-DF2": 0.0, "RPBE": 0.0}, "highest_filled_and_lowest_empty_level_from_the_upper_vacuum_eV": {"r²SCAN+rVV10": [-5.95, -5.02], "HSE06+rVV10": [-6.26, -4.85]}, "about": "This is the lowest form that was found from starts near the plain cut. One whose atoms have hopped to other sites could be lower.", "largest_move_as_the_opening_relaxed_A": 0.18}, "free_atom_moment_muB": {"r²SCAN+rVV10": 1.0, "HSE06+rVV10": 1.0, "rev-vdW-DF2": 1.0, "RPBE": 1.0}, "energies": {"barrier_from_above_eV": {"r²SCAN+rVV10": 2.82, "HSE06+rVV10": 2.34, "rev-vdW-DF2": 2.95, "RPBE": 3.26}, "binding_energy_eV": {"r²SCAN+rVV10": 2.69, "HSE06+rVV10": 2.94, "rev-vdW-DF2": 2.52, "RPBE": 1.88}, "top_over_the_free_atom_eV": {"r²SCAN+rVV10": 0.12, "HSE06+rVV10": -0.6, "rev-vdW-DF2": 0.44, "RPBE": 1.39}, "deepest_minimum_over_the_solid_metal_eV": {"r²SCAN+rVV10": -0.05}, "top_over_the_solid_metal_eV": {"r²SCAN+rVV10": 2.77}, "deepest_minimum_over_an_adatom_on_the_perfect_sheet_eV": {"r²SCAN+rVV10": -0.97, "HSE06+rVV10": -1.1, "rev-vdW-DF2": -0.94, "RPBE": -0.9}, "top_over_an_adatom_on_the_perfect_sheet_eV": {"r²SCAN+rVV10": 1.84, "HSE06+rVV10": 1.24, "rev-vdW-DF2": 2.01, "RPBE": 2.36}}, "agreement": {"barrier_from_above": "The 4 functionals span 0.92 eV (33% of r²SCAN+rVV10's value), and agree on the sign.", "binding_energy": "The 4 functionals span 1.06 eV (39% of r²SCAN+rVV10's value), and agree on the sign.", "top_over_the_free_atom": "The 4 functionals span 1.99 eV (1658% of r²SCAN+rVV10's value), and differ in sign."}, "rates": {"about": "log₁₀ of the passages a second of an atom at the upper landing, by Arrhenius's law with an assumed, and not calculated, attempt frequency of 10¹³ per second. It leaves out getting away on the far side, and the atom's leaving by easier ways.", "at_100_C": {"r²SCAN+rVV10": -25.1, "HSE06+rVV10": -18.6, "rev-vdW-DF2": -26.8, "RPBE": -31.0, "spread_in_decades": 12.4}, "at_400_C": {"r²SCAN+rVV10": -8.1, "HSE06+rVV10": -4.5, "rev-vdW-DF2": -9.1, "RPBE": -11.4, "spread_in_decades": 6.9}}, "landing_from_above": {"height_A": 2.92, "nearest_neighbours_A": {"S": [3.36, 3.37], "Mo": [3.38, 3.4, 3.41]}, "guest_hirshfeld_moment_muB": 0.01, "guest_bader_charge_e": 0.54, "largest_move_of_a_sheet_atom_A": 0.1, "cell_moment_muB": {"r²SCAN+rVV10": 1.0, "HSE06+rVV10": 1.0, "rev-vdW-DF2": 1.0, "RPBE": 1.0}, "highest_filled_and_lowest_empty_level_from_the_upper_vacuum_eV": {"r²SCAN+rVV10": [-5.36, -4.75], "HSE06+rVV10": [-5.77, -4.6]}}, "top_of_the_path": {"height_A": -1.34, "nearest_neighbours_A": {"Mo": [2.66, 2.7, 2.79]}, "guest_hirshfeld_moment_muB": 0.0, "guest_bader_charge_e": 0.36, "sheet_bonds_made": ["Mo–S from 4.19 to 2.60 Å"], "largest_move_of_a_sheet_atom_A": 1.41, "cell_moment_muB": {"r²SCAN+rVV10": 1.0, "HSE06+rVV10": 1.0, "rev-vdW-DF2": 1.0, "RPBE": 1.0}, "highest_filled_and_lowest_empty_level_from_the_upper_vacuum_eV": {"r²SCAN+rVV10": [-5.75, -5.31], "HSE06+rVV10": [-6.0, -5.24]}, "energy_of_bending_the_sheet_alone_eV": 3.35}, "path": {"about": "From above to below, in r²SCAN+rVV10, without the finer mesh. Energies count from the landing from above, and the images' include the smearing's entropy.", "steps": [{"minimum_eV": 0.0, "height_A": 2.92, "nearest_neighbours_A": {"S": [3.36, 3.37], "Mo": [3.38, 3.4, 3.41]}}, {"hop": "climbed", "top_eV": 2.78, "images_height_A": [2.92, 2.12, 1.56, 0.72, -0.23, -1.34, -1.88, -2.42, -2.92], "images_eV": [0.0, 1.01, 2.63, 2.61, 2.6, 2.78, 1.63, 0.56, 0.0], "images_cell_moment_muB": [1.0, 1.0, 1.0, 1.0, 1.0, 1.0, 1.0, 1.0, 1.0]}, {"minimum_eV": 0.0, "height_A": -2.92, "nearest_neighbours_A": {"S": [3.36, 3.37], "Mo": [3.38, 3.4, 3.41]}}], "crosses_this_far_from_the_axis_A": 0.8}, "structures": {"about": "Cartesian positions in Å, from r²SCAN+rVV10, of the guest and of 24 of the sheet's atoms about its way.", "cell": [[14.561, 8.407, 0.0], [-14.561, 8.407, 0.0], [0.0, 0.0, 17.0]], "empty": ["Mo 3.17 -1.83 0.00", "Mo 1.47 0.85 0.00", "S 3.11 0.02 1.53", "S 3.11 0.02 -1.53", "Mo 4.81 0.94 0.00", "Mo -1.47 0.85 0.00", "Mo -3.22 3.69 0.00", "S -1.57 2.69 1.53", "S -1.57 2.69 -1.53", "Mo 0.00 3.67 0.00", "S 1.57 2.69 1.53", "S 1.57 2.69 -1.53", "Mo 3.22 3.69 0.00", "S 4.84 2.80 1.53", "Mo -1.59 -4.63 0.00", "Mo -3.17 -1.83 0.00", "S -1.54 -2.71 1.53", "S -1.54 -2.71 -1.53", "Mo 1.59 -4.63 0.00", "Mo 0.00 -1.69 0.00", "S 1.54 -2.71 1.53", "S 1.54 -2.71 -1.53", "S -3.11 0.02 1.53", "S -3.11 0.02 -1.53"], "landing_from_above": ["In 0.04 -0.03 2.91", "Mo 3.18 -1.84 0.00", "Mo 1.47 0.94 -0.03", "S 3.11 0.03 1.51", "S 3.13 0.02 -1.53", "Mo 4.81 0.95 0.00", "Mo -1.43 0.82 -0.01", "Mo -3.21 3.69 0.01", "S -1.55 2.69 1.53", "S -1.56 2.69 -1.53", "Mo 0.01 3.70 0.00", "S 1.59 2.74 1.53", "S 1.59 2.75 -1.55", "Mo 3.23 3.72 0.00", "S 4.85 2.80 1.53", "Mo -1.61 -4.66 0.00", "Mo -3.20 -1.86 0.00", "S -1.58 -2.74 1.54", "S -1.59 -2.75 -1.55", "Mo 1.59 -4.64 0.00", "Mo -0.08 -1.74 -0.03", "S 1.52 -2.70 1.51", "S 1.55 -2.72 -1.53", "S -3.10 0.00 1.53", "S -3.11 0.00 -1.53"], "top_of_the_path": ["In 0.74 0.17 -1.42", "Mo 3.21 -1.95 -0.06", "Mo 2.63 1.62 -0.24", "S 3.25 -0.03 1.44", "S 3.47 -0.20 -1.72", "Mo 5.04 0.71 -0.01", "Mo -1.66 0.70 -0.11", "Mo -3.20 3.67 -0.01", "S -1.54 2.61 1.45", "S -1.58 2.70 -1.56", "Mo -0.02 3.81 -0.03", "S 1.64 2.95 1.49", "S 1.63 3.26 -1.68", "Mo 3.18 4.11 0.02", "S 4.76 2.75 1.46", "Mo -1.70 -4.70 0.01", "Mo -3.28 -1.92 -0.05", "S -1.69 -2.80 1.55", "S -1.73 -2.90 -1.61", "Mo 1.57 -4.66 0.01", "Mo -0.23 -1.97 -0.09", "S 1.49 -2.72 1.47", "S 1.53 -2.84 -1.58", "S -3.17 -0.08 1.51", "S -3.28 -0.07 -1.61"]}, "run_times": ["relaxation with r²SCAN+rVV10 in our DFT code (3 atoms): 6 s on 8 vCPUs (AMD EPYC).", "starting structures, relaxed by the learned potential PET-MAD-S 1.6 (79 atoms): 62 s on 4 vCPUs (AMD EPYC).", "r²SCAN+rVV10 relaxations in our DFT code, with searches for lower electronic states, 18 runs (79 to 80 atoms): 154 to 560 s each on 16 vCPUs (AMD EPYC, AMD EPYC 9755, Intel Xeon).", "a search for resting places and paths, by the learned potential PET-MAD-S 1.6 (80 atoms): 705 s on 8 vCPUs (Intel Xeon).", "r²SCAN+rVV10 climbing elastic band in our DFT code, with a search for lower electronic states at its top (80 atoms): 2,352 s on 16 vCPUs (AMD EPYC).", "single points in our DFT code, with searches for lower electronic states, by r²SCAN+rVV10, rev-vdW-DF2, RPBE, 4 runs (1 to 80 atoms): 237 to 2,334 s each on 16 vCPUs (AMD EPYC, AMD EPYC 9755, Intel Xeon 6975P-C).", "HSE06+rVV10 single point in our DFT code, started from r²SCAN+rVV10's, with searches for lower electronic states, 3 runs (1 to 80 atoms): 30 to 89 s each on one H100.", "single points in our DFT code, with searches for lower electronic states, by r²SCAN+rVV10 (79 atoms): 242 s on 16 vCPUs (AMD EPYC 9755).", "HSE06+rVV10 single point in our DFT code, started from r²SCAN+rVV10's, with searches for lower electronic states (79 atoms): 44 s on one H200.", "r²SCAN+rVV10 relaxation of the solid metal in our DFT code (1 atoms): 17 s on 8 vCPUs (AMD EPYC)."]}